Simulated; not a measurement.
{"formula": "BaErAgS3", "space_group": "C2/m", "property": "lattice thermal conductivity", "of": {"temperature_K": 300}, "method": {"name": "the phonons' Boltzmann equation with three-phonon, four-phonon and isotope scattering, and wave-like tunnelling between branches, on forces from r²SCAN", "program": "Our DFT code, phono3py 4.13 and FourPhonon 1.3, with our own scripts for the force constants", "known_error": "In our tests near 300 K, some in PBEsol, crystals that were too anharmonic for this method or had imaginary modes came out at 0.3 to 4 times the measured value."}, "notes": ["Wavevectors q are in the reciprocal axes of the conventional cell.", "Our tests of these vibrations against measurement had no crystal with a partly filled 4f shell in the core.", "The remaining notes are on the crystal's structure and ground state.", "Er is calculated as trivalent, with its 4f electrons held in the core, so their moment and levels are left out. Its PAW file is pslibrary's, regenerated with an added f projector that was set by agreement with VASP.", "r²SCAN puts Cu's and Ag's filled d levels too high, so such a compound's gap is typically 0.6 to 1.1 eV too narrow, and can close."], "caution": "Some of these results are doubtful; see the notes after them.", "structure": {"cell": {"a": 17.442, "b": 4.03, "c": 8.553, "beta": 102.87}, "sites": [["Ag", "4i", 0.0188, 0, 0.7104], ["Ba", "4i", 0.3642, 0, 0.9296], ["Er", "4i", 0.3363, 0, 0.4198], ["S", "2a", 0, 0, 0], ["S", "2d", 0, 0.5, 0.5], ["S", "4i", 0.1748, 0, 0.3707], ["S", "4i", 0.1763, 0, 0.7997]], "relaxed_in": "r²SCAN", "starting_structure": "a measured one from the Crystallography Open Database"}, "values": {"conductivity_W_per_m_K": null}, "ground_state": {"method": "r²SCAN", "program": "our DFT code", "energy_above_hull_meV_per_atom": 11, "magnetic_order_without_4f_moments": "none"}, "notes_on_the_results": {"notes": ["The conductivity isn't settled, since at 300 K the calculated widths of its phonons are on average 15.1% of their frequencies, counting none as over 100%, and we trust this perturbation theory only up to 8%. The fitted force constants give no imaginary phonon.", "The solution itself came to 0.61 W/(m K), as a mean over directions. That and the figures below may be far off, and count as no values. In our tests, crystals that were too anharmonic mostly came out at 0.4 to 0.9 times their measured conductivities, but CuI at 4 times. The force constants were fitted to the forces in 118 randomly displaced supercells, with Born charges found by perturbation theory in our DFT code with r²SCAN.", "By direction, the solution came to 0.47 W/(m K) along a, 0.76 along b and 0.61 along c, and its principal values are 0.46, 0.61 and 0.76. The lowest lies 6° from the normal to b and c.", "The heat capacity is 1.61 MJ/(m³ K). In displacements as large as classical thermal motion's, the cubic forces are 21% of the harmonic ones. The strongest bonds set that figure, which says little of a loosely held atom. Over all the modes, most of which carry little heat, the phonons' widths are on average 15.1% of their frequencies. Four-phonon collisions make 20% of the scattering of those that carry the heat.", "Half of the heat is carried by phonons below 68 cm⁻¹, and nine tenths below 129, in a spectrum that reaches 297. Half is carried by free paths of over 2.5 nm, in modes that hold 3.3% of the heat capacity. Half is carried by phonons that are faster than 1.5 km/s, and half by those that live longer than 1.8 ps. These medians follow whichever modes still carry the heat, so more scattering can raise them.", "By frequency, in steps of 25 cm⁻¹ from zero, the shares of the heat are 16, 22, 17, 15, 18, 5, 0, 2 and 2%, with 3% above 225. By branch, counted from the lowest at each wavevector, the first 6 carry 1, 13, 3, 19, 2 and 3%, and the other 30 together 59%.", "These are the 8 modes with the largest shares of the heat on this mesh of 714 wavevectors, each with its number of equivalent wavevectors, its frequency, speed and lifetime, and their joint share: branch 4 at q = (0, 0, 1/7), ×2, 24 cm⁻¹, 4.0 km/s, 24 ps, 7.6%; branch 4 at q = (1/3, 0, −1/7), ×2, 31 cm⁻¹, 3.8 km/s, 15 ps, 4.3%; branch 2 at q = (0, 1/17, 0), ×2, 12 cm⁻¹, 2.5 km/s, 31 ps, 3.0%; branch 4 at q = (1/3, 1/17, 0), ×4, 33 cm⁻¹, 3.6 km/s, 3.0 ps, 1.4%; branch 4 at q = (0, 1/17, 1/7), ×4, 33 cm⁻¹, 4.0 km/s, 2.3 ps, 1.2%; branch 4 at q = (1/3, 1/17, −1/7), ×4, 37 cm⁻¹, 3.5 km/s, 2.8 ps, 1.2%; branch 4 at q = (1/3, 0, 0), ×2, 27 cm⁻¹, 3.8 km/s, 3.4 ps, 1.1%; branch 2 at q = (1/3, 1/17, −1/7), ×4, 21 cm⁻¹, 2.0 km/s, 6.7 ps, 0.9%. The modes nearest Γ also stand for the longer waves that the mesh misses, so their shares, and those of the lowest frequencies, depend on the mesh. The four-phonon rates are sampled at random, so the lifetime and share of a mode that is scattered mostly that way can be far off.", "It would be 30% higher without four-phonon scattering, the same with one isotope of each element, and the same by relaxation times, which treat every collision as resisting the flow. Tunnelling between modes gives 38% of it, or 0.23 W/(m K), which is left out of the shares of the heat above. Our own correction for the longest sound waves, which phono3py's mesh samples poorly, gives 6% of the conductivity. In grains of 100 nm, whose walls scatter every phonon, it is 0.57 W/(m K), or 93% as much. That includes 0.23 W/(m K) of tunnelling, which was calculated again with the walls' scattering added to the modes' widths. Of the heat in those grains, tunnelling aside, half is carried below 74 cm⁻¹ and nine tenths below 131, and the lowest three branches carry 17%. With tunnelling, the conductivity within such a grain is 0.44 W/(m K) along a, 0.72 along b and 0.54 along c. Tunnelling isn't calculated again for the mean values without four-phonon scattering and with one isotope of each element, but is held at 0.23 W/(m K).", "By the fitted force constants, the lowest optical mode at Γ is 17 cm⁻¹, moving the atoms mostly along b, with 76% of its kinetic energy on Ag and 11% on Er; and the lowest mode of the waves that double the cell, at q = (1/2, 1/2, 1/2), is 5 cm⁻¹, moving the atoms mostly along b, with 95% of its kinetic energy on Ag. Under 40 cm⁻¹ the fit can be off by tens of cm⁻¹, and can hide a weak instability. A mode can be low because its atoms are heavy, so these shares needn't show which atom is held most loosely.", "At 300 K its phonons are strongly damped. Heat then also shifts their frequencies, which is left out, and can change the value by a third or more. The 4f levels of Er, which scatter phonons and hold heat in a real crystal, are left out.", "In its harmonic spectrum, by frozen waves, a mode at Γ or on the zone's boundary is too soft, beside the calculation's noise, to be sure of its frequency or that it's real."]}, "run_times": {"this_property": ["Drawing of randomly displaced supercells: 1 s on 4 vCPUs (AMD EPYC).", "Our DFT code, r²SCAN single point, 80 runs: from 10 s (60 atoms, 4 k-points) to 41 s (60 atoms, 18 k-points) on 16 vCPUs, summing to 22 min.", "Our DFT code, r²SCAN single point, 42 runs: from 21 s (48 atoms, 4 k-points) to 33 s (36 atoms, 8 k-points) on 4 vCPUs (AMD EPYC), summing to 19 min.", "Our DFT code, r²SCAN DFPT permittivity and Born charges with their ground state (12 atoms, 96 k-points, 8×8×8 k-mesh for the field's response in a reduced basis, 10×10×10 k-mesh for the sum of the electric susceptibility): 7.3 min on 16 vCPUs (AMD EPYC).", "phono3py and FourPhonon, phonon Boltzmann transport with three-phonon scattering and randomly sampled four-phonon processes, after a fit of force constants to given forces (12 atoms, 714 three-phonon q-points): 8.2 min on 16 vCPUs (AMD EPYC).", "Together these used 11 vCPU-hours."]}}